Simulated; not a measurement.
{"formula": "ZnGeO3", "space_group": "C2/c", "property": "effective masses", "method": {"name": "r²SCAN without spin–orbit coupling or phonons, as the bare bands' conductivity masses, averaged over each edge's carriers at 300 K", "program": "The DFT code and BoltzTraP2 26.3.1", "known_error": "In our tests against HSE06 with spin–orbit coupling, r²SCAN's mean masses were 8% off for the electrons of 12 semiconductors and 13% off for the holes of nine, which were mostly too light."}, "notes": ["A carrier's mass is the harmonic mean over directions.", "The distance to the next band is the least at one k-point, among the states within 0.1 eV of the edge.", "Coordinates of k are in the reciprocal axes of the conventional cell.", "The remaining notes are on the crystal's structure and ground state.", "The gap in r²SCAN is typically 20 to 30% too narrow, by our tests."], "caution": "The crystal's structure or ground state is in some doubt; see the notes after the results.", "values": {"electron_mass_mₑ": 0.3, "electron_masses_by_direction_mₑ": {"at 16° from the normal to the ab plane": 0.28, "at 16° from a": 0.31, "along b": 0.32}, "electron_density_of_states_mass_mₑ": 0.3, "effective_density_of_conduction_states_at_300_K_per_cm3": 4.1e+18, "conduction_bottom_at": "Γ", "distance_to_the_next_conduction_band_eV": 2.88, "hole_mass_mₑ": 2.6, "hole_masses_by_direction_mₑ": {"at 3° from the normal to the ab plane": 1.7, "along b": 3.0, "at 3° from a": 4.4}, "hole_density_of_states_mass_mₑ": 3.9, "effective_density_of_valence_states_at_300_K_per_cm3": 1.9e+20, "valence_top_at": "near k = (0.22, 0, −0.36)", "distance_to_the_next_valence_band_eV": 0.05}, "structure": {"cell": {"a": 9.75, "b": 9.071, "c": 5.186, "beta": 102.93}, "sites": [["Zn", "4e", 0, 0.0948, 0.25], ["Zn", "4e", 0, 0.7357, 0.25], ["Ge", "8f", 0.1997, 0.4074, 0.2804], ["O", "8f", 0.1165, 0.0895, 0.6337], ["O", "8f", 0.117, 0.2567, 0.1129], ["O", "8f", 0.1411, 0.4332, 0.5813]], "relaxed_in": "r²SCAN", "starting_structure": "a calculated one from the Alexandria database"}, "ground_state": {"method": "r²SCAN", "program": "dft", "energy_above_hull_meV_per_atom": 35, "magnetic_order": "none"}, "notes_on_the_results": {"notes": ["The remaining notes are on the crystal's structure and ground state.", "The crystal's relaxation moved far from the starting structure.", "Another structure of this formula, one from the Materials Project in space group R-3, lies 19 meV per atom below the crystal."]}, "run_times": {"this_property": ["r²SCAN single point with band energies, 5 runs (20 atoms, 48 k-points): from 11 s (bands at 89 k-points) to 24 s (bands at 320 k-points) on 16 vCPUs (AMD EPYC), summing to 84 s.", "r²SCAN single point with band energies (20 atoms, 48 k-points, bands at 1 k-point): 12 s on 4 vCPUs (AMD EPYC).", "BoltzTraP2, band interpolation and Boltzmann transport (20 atoms, 5 bands, 600 irreducible k-points): 8 s on 4 vCPUs (AMD EPYC).", "Together these used 24 vCPU-minutes."]}}